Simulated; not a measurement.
{"formula": "Cu2ZnSnSe4", "space_group": "I-42m", "property": "relaxed structure and ground state", "method": {"name": "rev-vdW-DF2", "program": "VASP 6.6.1", "in_general": "The crystal is relaxed with density functional theory in VASP, a plane-wave PAW code, using rev-vdW-DF2, a nonlocal van der Waals functional, with spin. DFT starts from a learned potential's guess (PET-MAD or PET-OMat) where that lies near the starting structure, and from the starting structure too where the guess goes far. A few collinear magnetic orders are tried wherever a moment survives, and the relaxation keeps the starting symmetry unless such an order lowers it. All this is at 0 K, for perfectly ordered crystals, without zero-point energy, spin–orbit coupling or a Hubbard U. VASP gives the energies, forces and stresses, and our own optimiser moves the atoms and the cell, with the stress corrected for the finite cutoff."}, "structure": {"cell": {"a": 5.727, "c": 11.465}, "sites": [["Cu", "4d", 0, 0.5, 0.25], ["Zn", "2a", 0, 0, 0], ["Sn", "2b", 0, 0, 0.5], ["Se", "8i", 0.24, 0.24, 0.1353]], "relaxed_in": "rev-vdW-DF2", "starting_structure": "a calculated one from the Materials Project", "before_relaxation": {"space_group": "I-42m", "cell": {"a": 5.758, "c": 11.521}, "sites": [["Cu", "4d", 0, 0.5, 0.25], ["Zn", "2a", 0, 0, 0], ["Sn", "2b", 0, 0, 0.5], ["Se", "8i", 0.2409, 0.2409, 0.1352]]}}, "values": {"volume_Å3_per_atom": 23.5, "density_g_per_cm3": 5.54, "formation_energy_eV_per_atom": -0.369, "band_gap_eV": 0.0, "magnetic_order": "none"}, "notes_on_the_results": {"notes": ["Relaxed Cu₂ZnSnSe₄: space group I-42m, 8 atoms in the primitive cell, 23.50 Å³ per atom, 5.54 g/cm³", "Neighbours: Cu has 4 Se at 2.42 Å [CuSe₄ tetrahedron, angles 107 to 114°]. Zn has 4 Se at 2.49 Å [ZnSe₄ tetrahedron, angles 103 to 113°]. Sn has 4 Se at 2.62 Å [SnSe₄ tetrahedron]. Se has 2 Cu at 2.42 Å, 1 Zn at 2.49 Å and 1 Sn at 2.62 Å.", "Formation energy: −0.369 eV per atom, from fcc Cu (space group Fm-3m), hcp Zn (space group P6_3/mmc), grey Sn (space group Fd-3m) and trigonal Se (space group P3_121).", "Magnetism: no moments. No lower state came from starting with parallel spins.", "Band gap (rev-vdW-DF2): none, as the valence and conduction bands overlap, by at least 0.09 eV. The density of states at the Fermi level, averaged over about 0.1 eV, is 0.05 per eV per atom."], "on_the_method": {"caveats": ["This is the stannite ordering. Neutron studies find the kesterite ordering, with Cu and Zn partly mixed."]}}, "run_times": {"this_calculation": ["VASP, rev-vdW-DF2 single point, 4 runs (8 atoms): from 31 s (147 k-points, light settings) to 66 s (147 k-points, spin-polarised, light settings) on 16 vCPUs, summing to 3.2 min.", "The learned potential PET-OMat, finite-difference Hessian to precondition DFT's relaxation (8 atoms): 20 s on 4 vCPUs (AMD EPYC).", "VASP, rev-vdW-DF2 relaxation (8 atoms, 147 k-points, 3 steps): 1.8 min on 16 vCPUs (Intel Xeon).", "VASP, rev-vdW-DF2 single point with band energies (8 atoms, 245 k-points, bands at 247 k-points): 3.9 min on 16 vCPUs (AMD EPYC).", "Together these used 2.4 vCPU-hours."]}}